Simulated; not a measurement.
{"formula": "AuRuF6", "space_group": "R-3", "property": "surface energy and band edges", "of": {"face": "(1 1 -2 0)", "termination": "F, with F at 0.67 Å beneath it as cut"}, "method": {"name": "r²SCAN on a slab, with HSE06 for the band edges that are marked so", "program": "dft", "known_error": "Magnets with a gap are untested, and on ten faces of other crystals ionisation energies were on average 0.8 eV too low in r²SCAN and 0.4 eV off in HSE06, and up to 1.7 and 1.1 too low."}, "notes": ["Those differ slightly, which adds to the error of any difference between the runs, and can by itself fail a check.", "The slab was started in the crystal's magnetic order, and no other was tried at the face.", "The moments are sizes, for each element's outermost atoms, however deep those lie. Each is within a sphere whose radius is about 0.4 of its atom's shortest bond, so a change in that bond at the face changes the value by that alone.", "The cut isn't flat, but goes round some atoms.", "The cut breaks 8.9 Au–F (2.38 Å) bonds per nm², for the two new faces together.", "The slab's atoms weren't shaken in DFT, so any distortion that orders the orbitals at the face may have been missed. In our tests with a U on six faces whose ions have a choice of orbitals, shaking lowered two surface energies, by 12 and 23%.", "The slab is bare and stoichiometric. A learned potential (PET-OMat) chose its cut and starting positions, from which r²SCAN relaxed it, with its middle held. A reconstruction may have been missed.", "The remaining notes are on the crystal's structure and ground state.", "The ground state's two gaps alone don't show whether spin–orbit coupling has inverted the bands.", "With spin–orbit coupling a gap in r²SCAN is usually too narrow, unless the bands are inverted, so it needn't be nearer the real one than the gap without.", "The magnetic orders were compared without spin–orbit coupling, which is strong on Ru, and can change which is lowest.", "r²SCAN can choose the wrong magnetic order, or give one to a crystal that really has none."], "caution": "Some of these results are doubtful; see the notes after them.", "values": {"surface_energy_J_per_m2": 0.17, "ionisation_energy_eV": 7.26, "electron_affinity_eV": 6.92, "ionisation_energy_hse06_eV": 7.7, "electron_affinity_hse06_eV": 6.75, "gap_at_face_eV": 0.34, "tensile_surface_stress_averaged_over_directions_N_per_m": 0.4, "outer_atoms_move_out_from_slab_middle_A": {"F": 0.1}, "moment_within_spheres_of_topmost_atoms_μB": {"Ru": 1.5}, "their_moment_within_spheres_in_the_crystal_μB": {"Ru": 1.5}}, "structure": {"cell": {"a": 5.177, "c": 15.003}, "sites": [["Au", "3a", 0, 0, 0], ["Ru", "3b", 0, 0, 0.5], ["F", "18f", 0.0241, 0.3075, 0.4265]], "relaxed_in": "r²SCAN", "starting_structure": "a calculated one from the Alexandria database", "slab": {"atoms": 48, "thickness_A": 15.5, "surface_cell": {"a": 5.83, "b": 7.79, "gamma": 81.0}}}, "ground_state": {"method": "r²SCAN", "program": "dft", "energy_above_hull_meV_per_atom": 46, "magnetic_order": "ferromagnetic", "kind_of_order_is_decided_in_this_method": false}, "notes_on_the_results": {"notes": ["The values leave out spin–orbit coupling, which takes the crystal's gap from 0.34 to 0.22 eV, and can move both band edges. If it inverts the bands, the real face may have states that cross the gap.", "Another cut of this face gives 0.15 J/m².", "The remaining notes are on the crystal's structure and ground state.", "The magnetic order is undecided, since the lowest states are too close to rank with confidence.", "The gap depends on the order: in r²SCAN and on the same k-points, another state, with opposed spins and no net moment, has a gap that is 0.19 eV wider.", "Without a U, the gap in r²SCAN of a compound with moments on an open d shell can be several times too narrow."]}, "run_times": {"this_property": ["The learned potential PET-OMat, first guess at the structure, which DFT may not use (8 atoms): 9 s on 4 vCPUs (AMD EPYC).", "The learned potential PET-OMat, screening and relaxations of candidate slabs, 3 runs (at most 96 atoms): from 2.0 min (1 face) to 9.9 min (14 faces) on 16 vCPUs (AMD EPYC), summing to 15 min.", "r²SCAN relaxation in a fixed cell, 8 runs (spin-polarised, cell with vacuum): from 42 s (32 atoms, 12 k-points, 6 steps) to 4.0 min (80 atoms, 15 k-points, 9 steps) on 16 vCPUs (AMD EPYC), summing to 12 min.", "r²SCAN single point, 12 runs (spin-polarised): from 12 s (16 atoms, 144 k-points) to 2.4 min (80 atoms, 18 k-points, cell with vacuum) on 16 vCPUs, summing to 10 min.", "r²SCAN single point with band energies, 3 runs (spin-polarised, cell with vacuum): from 83 s (48 atoms, 20 k-points, bands at 29 k-points) to 3.1 min (80 atoms, 18 k-points, bands at 22 k-points) on 16 vCPUs (AMD EPYC), summing to 5.9 min.", "r²SCAN single point with band energies, 2 runs (8 atoms, bands at 1 k-point, spin-polarised): 7 s (4×4×4 k-mesh) and 11 s (196 k-points) on 4 vCPUs (Intel Xeon).", "HSE06 single point with band energies (8 atoms, 4×4×4 k-mesh, bands at 2 k-points, spin-polarised): 25 s on 16 vCPUs (AMD EPYC).", "PBEsol+U single point, 6 runs (8 atoms, 25 k-points, spin-polarised): 5 to 10 s each on 4 vCPUs (AMD EPYC), summing to 42 s.", "PBEsol+U search for the lowest filling of the orbitals (8 atoms, 25 k-points, spin-polarised, light settings): 37 s on 4 vCPUs (AMD EPYC).", "HSE06 single point with band energies (8 atoms, 4×4×4 k-mesh, bands at 2 k-points, spin-polarised): 35 s on 16 vCPUs (AMD EPYC).", "HSE06 single point, 2 runs (32 atoms, 9 k-points, spin-polarised, cell with vacuum): 2.2 to 4.5 min each on 16 vCPUs.", "Together these used 14 vCPU-hours.", "These runs were for 4 cuts of its faces together."]}}